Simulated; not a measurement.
{"formula": "RbCu2VS4", "space_group": "Ama2", "property": "point defect", "of": {"defect": "Cu on Rb's site"}, "method": {"name": "r²SCAN supercell at one k-point, searched from several starting structures in PBEsol, corrected for its size, and set against HSE06's band edges", "program": "VASP 6.6.1, with our DFT code for the band edges and the permittivity, and pydefect 0.10.1 for the correction"}, "notes": ["Charges from +2 to −2 were calculated, in a supercell of 64 atoms whose images lie 12.1 Å apart. There, at one mean-value k-point, away from Γ, VASP relaxed 18 defect structures with PBEsol, and then, with r²SCAN, the best at each charge that the defect held. A relaxation stops, often at its first step in the second functional, once it is predicted to gain under 4 meV more in the first or 8 meV in the second, and that gain is counted. One that runs out of steps may have up to 50 meV left. The size correction (after Kumagai and Oba) uses a static permittivity of 7.5 to 8.7 by axis.", "Where Cu has a partly filled d or f shell, its levels are less sure, since r²SCAN misplaces such a shell.", "The remaining notes are on the crystal's structure and ground state.", "r²SCAN puts Cu's and Ag's filled d levels too high, so such a compound's gap is typically 0.6 to 1.1 eV too narrow, and can close."], "structure": {"cell": {"a": 7.404, "b": 18.397, "c": 5.391}, "sites": [["Rb", "4b", 0.25, 0.1826, 0], ["Cu", "4a", 0, 0, 0.2629], ["Cu", "4b", 0.25, 0.396, 0.2464], ["V", "4b", 0.25, 0.3934, 0.7468], ["S", "4b", 0.25, 0.2991, 0.5096], ["S", "4b", 0.25, 0.4927, 0.5137], ["S", "8c", 0.0095, 0.3942, 0.9814]], "relaxed_in": "r²SCAN", "starting_structure": "a measured one from the Crystallography Open Database"}, "values": {"host_band_gap_eV": 2.15, "stable_charges": [0], "transition_levels": [], "formation_energy_with_fermi_level_at_valence_band_top_eV": {"0": 1.2, "-1": 3.38}, "formation_energy_with_fermi_level_in_mid_gap_eV": 1.2, "growth_for_these_energies": {"favours_the_defect": "most", "chemical_potentials_from_elements_at_0_K_eV": {"Cu": -0.57, "Rb": -2.72}, "in_equilibrium_with": ["solid Cu₃VS₄ from the Materials Project"]}, "opposite_growth": {"chemical_potentials_from_elements_at_0_K_eV": {"Cu": -0.18, "Rb": -2.02}, "in_equilibrium_with": ["solid Rb₂CuVS₄ from the Materials Project"], "adds_to_formation_energy_eV": 0.3}}, "ground_state": {"method": "r²SCAN", "program": "our DFT code", "energy_above_hull_meV_per_atom": 0, "magnetic_order": "none"}, "notes_on_the_results": {"notes": ["Aligned by the mean electrostatic potential, HSE06's valence-band top lies 0.53 eV below r²SCAN's, and its conduction-band bottom 0.34 eV above r²SCAN's, whose gap is 1.28 eV with the supercell's settings. Unless it is said below, a deep level stays put while those edges move, so its depth changes by that edge's shift.", "The defect is neutral at every Fermi level, with no level in the gap. No negative state was found to be stable in the gap (though the crossing (0/−1) lies only 0.03 eV inside the conduction band).", "At a charge of 0, it has 4 S at 2.34 to 2.42 Å and 4 Cu at 2.58 to 2.85 Å, where Rb had 9 S at 3.40 to 3.72 Å, 3 Cu at 4.09 to 4.14 Å and 1 V at 4.11 Å (of which 2 Cu are now 4.70 to 5.94 Å away, 1 V is now 6.58 Å away and 7 S are now 4.45 to 6.94 Å away), and lies 4.1 Å off the site.", "At a charge of −1, where it isn't stable, the last carriers may be the band's own, which only so small a cell holds near the defect. At a charge of 0 it has moved so far that it is really an interstitial beside a vacancy. An electron that might trap itself beside it wasn't sought. Only the nearest neighbours are listed, so longer bonds may be left out."], "on_the_method": {"known_error": "This sort of defect wasn't checked systematically, but donors' levels deeper than 0.1 eV were 0.4 eV from measured ones on average, and anion vacancies' 0.6 eV; formation energies were 0.5 eV off for Schottky and Frenkel pairs, nearly all in halides, and a like calculation of neutral oxygen vacancies was 0.8 eV off."}}, "run_times": {"this_property": ["Our DFT code, r²SCAN single point (16 atoms, 36 k-points): 36 s on 4 vCPUs (Intel Xeon Platinum 8259CL).", "Our DFT code, HSE06 single point with band energies (16 atoms, 48 k-points, bands at 1 k-point): 4.1 min on 16 vCPUs (AMD EPYC).", "Our DFT code, r²SCAN single point with band energies (16 atoms, 48 k-points, bands at 4 k-points): 18 s on 4 vCPUs (AMD EPYC).", "Our DFT code, r²SCAN DFPT Γ-point phonons, permittivity and Born charges with their ground state (16 atoms, 72 k-points, further k-points of its own for the field's response): 4.0 min on 4 vCPUs (AMD EPYC 9R45).", "pydefect, finite-size charge corrections, 17 runs: 1 to 3 s each on 4 vCPUs (AMD EPYC), summing to 39 s.", "Its runs, timed or not, include those on the perfect crystal, and any on an element, but not those behind its hull of competing phases."]}}